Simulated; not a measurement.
{"series": "The ions of MoCpClₙ, in the gas", "what_changes": "the number of Cl ligands, n", "about": "These values are gathered from the members' own records, and the series may have further members that aren't given here. A pair of members is compared in the methods that have both. The methods disagree on it if two put it in opposite orders, each by more than any stated margin, and it's otherwise too close to tell if one is within that margin. Signs are counted likewise. A percentage is null where the mean size is within the margin. Agreement between methods doesn't show that they're right.", "quantities": [{"quantity": "the vertical ionisation energy, in eV", "methods_and_checks": ["Single points in PySCF, in a triple-zeta basis with diffuse functions (quadruple zeta for CCSD(T)), on ωB97X-D3(BJ) structures, with a shared spin–orbit shift and, unless the value is vertical, zero-point energy. A member may never have been made. The check that follows covers only the members that are marked as within it. On 24 measured vertical ionisation energies of transition metals' compounds (d⁰ and d¹⁰ halides and oxides, metallocenes and two carbonyls), ωB97M-V is off by a mean of 0.22 eV (2.3%), which passes the limit of 5% that was set beforehand, as do its trends."], "members": [{"member": "MoCp", "note": "It's within the check.", "ωB97M-V": 6.14, "PBE0-D3(BJ)": 6.13, "r²SCAN-D4": 6.2, "B2GP-PLYP-D3(BJ)": 6.09, "CCSD(T)": 6.18}, {"member": "MoCpCl", "ωB97M-V": 6.81, "PBE0-D3(BJ)": 6.67, "r²SCAN-D4": 6.65, "B2GP-PLYP-D3(BJ)": 6.78, "CCSD(T)": 6.81}, {"member": "MoCpCl2", "ωB97M-V": 7.68, "PBE0-D3(BJ)": 7.56, "r²SCAN-D4": 7.39, "B2GP-PLYP-D3(BJ)": 7.44, "CCSD(T)": 7.57}], "agreement": {"margin": 0.05, "all methods": {"on_each_member's_sign": {"agree": 3, "disagree": 0}, "on_each_pair's_order": {"agree": 3, "disagree": 0}}, "PBE0-D3(BJ) against ωB97M-V": {"on_each_member's_sign": {"agree": 3, "disagree": 0}, "on_each_pair's_order": {"agree": 3, "disagree": 0}, "mean_difference": -0.09, "mean_absolute_difference_as_percent_of_the_mean_size": 1.3, "mean_absolute_difference_in_changes_between_members_as_percent_of_their_mean_size": 8.4}, "r²SCAN-D4 against ωB97M-V": {"on_each_member's_sign": {"agree": 3, "disagree": 0}, "on_each_pair's_order": {"agree": 3, "disagree": 0}, "mean_difference": -0.13, "mean_absolute_difference_as_percent_of_the_mean_size": 2.5, "mean_absolute_difference_in_changes_between_members_as_percent_of_their_mean_size": 22.7}, "B2GP-PLYP-D3(BJ) against ωB97M-V": {"on_each_member's_sign": {"agree": 3, "disagree": 0}, "on_each_pair's_order": {"agree": 3, "disagree": 0}, "mean_difference": -0.107, "mean_absolute_difference_as_percent_of_the_mean_size": 1.6, "mean_absolute_difference_in_changes_between_members_as_percent_of_their_mean_size": 13.6}, "CCSD(T) against ωB97M-V": {"on_each_member's_sign": {"agree": 3, "disagree": 0}, "on_each_pair's_order": {"agree": 3, "disagree": 0}, "mean_difference": -0.0233, "mean_absolute_difference_as_percent_of_the_mean_size": 0.7, "mean_absolute_difference_in_changes_between_members_as_percent_of_their_mean_size": 9.7}}}, {"quantity": "the adiabatic ionisation energy, in eV", "methods_and_checks": ["Single points in PySCF, in a triple-zeta basis with diffuse functions (quadruple zeta for CCSD(T)), on ωB97X-D3(BJ) structures, with a shared spin–orbit shift and, unless the value is vertical, zero-point energy. A member may never have been made. Each ion has the lowest form that any start reached. Other isomers weren't searched for, and may lie lower. The check that follows covers only the members that are marked as within it. On 23 measured adiabatic ionisation energies of transition metals' compounds (small oxides, carbonyls, Cp compounds and three monofluorides), ωB97M-V is off by a mean of 0.22 eV (2.9%), which passes the limit of 5% that was set beforehand, as do its trends."], "members": [{"member": "MoCp", "note": "It's within the check.", "ωB97M-V": 5.75, "PBE0-D3(BJ)": 5.79, "r²SCAN-D4": 5.93, "B2GP-PLYP-D3(BJ)": 5.63, "CCSD(T)": 5.77}, {"member": "MoCpCl", "ωB97M-V": 6.64, "PBE0-D3(BJ)": 6.5, "r²SCAN-D4": 6.48, "B2GP-PLYP-D3(BJ)": 6.59, "CCSD(T)": 6.62}, {"member": "MoCpCl2", "ωB97M-V": 7.35, "PBE0-D3(BJ)": 7.22, "r²SCAN-D4": 7.11, "B2GP-PLYP-D3(BJ)": 7.11, "CCSD(T)": 7.26}], "agreement": {"margin": 0.05, "all methods": {"on_each_member's_sign": {"agree": 3, "disagree": 0}, "on_each_pair's_order": {"agree": 3, "disagree": 0}}, "PBE0-D3(BJ) against ωB97M-V": {"on_each_member's_sign": {"agree": 3, "disagree": 0}, "on_each_pair's_order": {"agree": 3, "disagree": 0}, "mean_difference": -0.0767, "mean_absolute_difference_as_percent_of_the_mean_size": 1.6, "mean_absolute_difference_in_changes_between_members_as_percent_of_their_mean_size": 11.2}, "r²SCAN-D4 against ωB97M-V": {"on_each_member's_sign": {"agree": 3, "disagree": 0}, "on_each_pair's_order": {"agree": 3, "disagree": 0}, "mean_difference": -0.0733, "mean_absolute_difference_as_percent_of_the_mean_size": 2.9, "mean_absolute_difference_in_changes_between_members_as_percent_of_their_mean_size": 26.2}, "B2GP-PLYP-D3(BJ) against ωB97M-V": {"on_each_member's_sign": {"agree": 3, "disagree": 0}, "on_each_pair's_order": {"agree": 3, "disagree": 0}, "mean_difference": -0.137, "mean_absolute_difference_as_percent_of_the_mean_size": 2.1, "mean_absolute_difference_in_changes_between_members_as_percent_of_their_mean_size": 11.9}, "CCSD(T) against ωB97M-V": {"on_each_member's_sign": {"agree": 3, "disagree": 0}, "on_each_pair's_order": {"agree": 3, "disagree": 0}, "mean_difference": -0.03, "mean_absolute_difference_as_percent_of_the_mean_size": 0.7, "mean_absolute_difference_in_changes_between_members_as_percent_of_their_mean_size": 6.9}}}, {"quantity": "the adiabatic electron affinity, in eV", "methods_and_checks": ["Single points in PySCF, in a triple-zeta basis with diffuse functions (quadruple zeta for CCSD(T)), on ωB97X-D3(BJ) structures, with a shared spin–orbit shift and, unless the value is vertical, zero-point energy. A member may never have been made. Each ion has the lowest form that any start reached. Other isomers weren't searched for, and may lie lower. The check that follows covers only the members that are marked as within it. On 36 measured adiabatic electron affinities of transition metals' compounds (mostly oxides and carbonyls, with only two halides), ωB97M-V is off by a mean of 0.20 eV (9.8%), which passes the limit of 12% that was set beforehand, as do its trends."], "members": [{"member": "MoCp", "note": "It's within the check.", "ωB97M-V": 0.94, "PBE0-D3(BJ)": 0.97, "r²SCAN-D4": 1.06, "B2GP-PLYP-D3(BJ)": 0.95, "CCSD(T)": 1.12}, {"member": "MoCpCl", "ωB97M-V": 0.92, "PBE0-D3(BJ)": 0.74, "r²SCAN-D4": 0.75, "B2GP-PLYP-D3(BJ)": 0.99, "CCSD(T)": 1.02}, {"member": "MoCpCl2", "ωB97M-V": 1.78, "PBE0-D3(BJ)": 1.62, "r²SCAN-D4": 1.62, "B2GP-PLYP-D3(BJ)": 1.77, "CCSD(T)": 1.82}], "agreement": {"margin": 0.05, "all methods": {"on_each_member's_sign": {"agree": 3, "disagree": 0}, "on_each_pair's_order": {"agree": 2, "disagree": 0, "too_close_to_tell": 1}}, "PBE0-D3(BJ) against ωB97M-V": {"on_each_member's_sign": {"agree": 3, "disagree": 0}, "on_each_pair's_order": {"agree": 2, "disagree": 0, "too_close_to_tell": 1}, "mean_difference": -0.103, "mean_absolute_difference_as_percent_of_the_mean_size": 10.2, "mean_absolute_difference_in_changes_between_members_as_percent_of_their_mean_size": 24.4}, "r²SCAN-D4 against ωB97M-V": {"on_each_member's_sign": {"agree": 3, "disagree": 0}, "on_each_pair's_order": {"agree": 2, "disagree": 0, "too_close_to_tell": 1}, "mean_difference": -0.07, "mean_absolute_difference_as_percent_of_the_mean_size": 12.4, "mean_absolute_difference_in_changes_between_members_as_percent_of_their_mean_size": 33.7}, "B2GP-PLYP-D3(BJ) against ωB97M-V": {"on_each_member's_sign": {"agree": 3, "disagree": 0}, "on_each_pair's_order": {"agree": 2, "disagree": 0, "too_close_to_tell": 1}, "mean_difference": 0.0233, "mean_absolute_difference_as_percent_of_the_mean_size": 2.5, "mean_absolute_difference_in_changes_between_members_as_percent_of_their_mean_size": 9.3}, "CCSD(T) against ωB97M-V": {"on_each_member's_sign": {"agree": 3, "disagree": 0}, "on_each_pair's_order": {"agree": 2, "disagree": 0, "too_close_to_tell": 1}, "mean_difference": 0.107, "mean_absolute_difference_as_percent_of_the_mean_size": 8.8, "mean_absolute_difference_in_changes_between_members_as_percent_of_their_mean_size": 16.3}}}, {"quantity": "the peak of the total cross section for ionisation by electrons, in Å²", "methods_and_checks": ["The binary-encounter-Bethe (BEB) model, on PySCF's Hartree–Fock orbitals with its threshold moved to DFT's ionisation energy, or on G₀W₀'s levels from ωB97X-D3(BJ). Both have core potentials beyond Ne. On 1 measured peak cross section of a transition metal's compound, BEB on Hartree–Fock's levels is off by 0.30 Å² (2.0%), but that is too few to judge."], "members": [{"member": "MoCp", "BEB on Hartree–Fock's levels": 16.8, "BEB on G₀W₀'s levels": 20.1}, {"member": "MoCpCl", "BEB on Hartree–Fock's levels": 18.9, "BEB on G₀W₀'s levels": 22.0}, {"member": "MoCpCl2", "BEB on Hartree–Fock's levels": 20.8, "BEB on G₀W₀'s levels": 24.3}], "agreement": {"BEB on G₀W₀'s levels against BEB on Hartree–Fock's levels": {"on_each_member's_sign": {"agree": 3, "disagree": 0}, "on_each_pair's_order": {"agree": 3, "disagree": 0}, "mean_difference": 3.3, "mean_absolute_difference_as_percent_of_the_mean_size": 17.5, "mean_absolute_difference_in_changes_between_members_as_percent_of_their_mean_size": 10.0}}}, {"quantity": "the mean static electronic polarisability, in Å³", "methods_and_checks": ["ωB97M-V without its VV10 term, in PySCF, with all electrons in x2c-TZVPPall and diffuse functions. The polarisability is the electronic part alone, from the dipole in small static fields. The check that follows covers only the members that are marked as within it. On 16 measured polarisabilities (of hydrides, halides, three metallocenes and OsO4), ωB97M-V is off by a mean of 0.31 Å³ (3.6%), which passes the limit of 6% that was set beforehand, as do its trends."], "members": [{"member": "MoCp", "note": "It has no value, since the dipole didn't change linearly with the field."}, {"member": "MoCpCl", "ωB97M-V": 15.3}, {"member": "MoCpCl2", "ωB97M-V": 17.7}]}]}